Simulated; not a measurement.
{"formula": "BiCuZrS4", "space_group": "Imma", "property": "electric field gradients and quadrupole couplings", "method": {"name": "r²SCAN", "program": "dft", "known_error": "In our tests on 74 crystals, 83 quadrupole couplings of various elements lay typically 10% from the measured ones, and within 25% four times in five, though small ones can be far off."}, "notes": ["The gradients are for atoms at rest. Vzz is the tensor's principal value of largest size. A coupling is the size of eQVzz/h, for the isotope's tabulated quadrupole moment Q (Stone, IAEA, INDC(NDS)-0833, 2021, and for Bi arXiv:2503.19488). A site's number counts its element's sites in the structure's order. The gradients are calculated with harder PAW data than usual, which can change the gradients at elements other than Bi by about a tenth.", "Spin–orbit coupling is left out, which can move the gradients at and beside Bi. In our tests it moved some heavy elements' by next to nothing, and Bi's in Bi₂Se₃ by over half.", "The remaining notes are on the crystal's structure and ground state.", "r²SCAN puts Cu's and Ag's filled d levels too high, so such a compound's gap is typically 0.6 to 1.1 eV too narrow, and can close."], "caution": "Some of these results are doubtful; see the notes after them.", "values": {"sites": {"Bi": {"Vzz_1e21_V_per_m2": 8.51, "asymmetry": 0.92, "Vzz_axis": "at 76° to its shortest bond (to S)", "isotope": "209Bi", "quadrupole_coupling_size_MHz": 86.9, "highest_NQR_line_MHz": 13.4}, "Cu": {"Vzz_1e21_V_per_m2": 1.19, "asymmetry": 0.5, "isotope": "63Cu", "quadrupole_coupling_size_MHz": 6.34, "highest_NQR_line_MHz": 3.3}, "Zr": {"Vzz_1e21_V_per_m2": -4.37, "asymmetry": 0.36, "isotope": "91Zr", "quadrupole_coupling_size_MHz": 18.6, "highest_NQR_line_MHz": 5.44}, "S1": {"Vzz_1e21_V_per_m2": 4.33, "asymmetry": 0.66, "isotope": "33S", "quadrupole_coupling_size_MHz": 7.27, "highest_NQR_line_MHz": 3.89}, "S2": {"Vzz_1e21_V_per_m2": 4.41, "asymmetry": 0.98, "isotope": "33S", "quadrupole_coupling_size_MHz": 7.4, "highest_NQR_line_MHz": 4.25}}}, "structure": {"cell": {"a": 7.525, "b": 7.606, "c": 10.916}, "sites": [["Bi", "4a", 0, 0, 0], ["Cu", "4e", 0, 0.25, 0.6227], ["Zr", "4c", 0.25, 0.25, 0.25], ["S", "8h", 0, 0.0115, 0.2551], ["S", "8i", 0.2327, 0.25, 0.4845]], "relaxed_in": "r²SCAN", "starting_structure": "a calculated one from the Alexandria database"}, "ground_state": {"method": "r²SCAN", "program": "dft", "energy_above_hull_meV_per_atom": 17, "magnetic_order": "none"}, "notes_on_the_results": {"notes": ["By Löwdin's projections, Bi's p orbital along the axis of Vzz holds 0.71 electrons, and the two across it 0.73 each on average. These counts move charge from anions to cations, so they compare only between sites with like neighbours, and to about 0.03 electron. In our tests an imbalance of under 0.2 electron followed the gradient poorly.", "Where the asymmetry is near 1, Vzz's sign and axis say little."]}, "run_times": {"this_property": ["r²SCAN single point with electric field gradients (14 atoms, 5×5×5 k-mesh, 800 eV cutoff): 48 s on 4 vCPUs (AMD EPYC).", "r²SCAN single point (14 atoms, 5×5×5 k-mesh): 24 s on 4 vCPUs (AMD EPYC).", "Together these used 4.8 vCPU-minutes."]}}